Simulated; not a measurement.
{"property": "energy of a planar fault", "host": "Rh", "host_structure": "fcc", "fault": "extrinsic stacking fault on (1 1 1)", "series": ["The extrinsic stacking fault on (1 1 1) in fcc crystals", "Planar faults in fcc Rh"], "definition": "The energy is the excess over the perfect crystal, for each unit of the fault's area.", "method": "r²SCAN, with plane waves and PAW, in a periodic cell of 13 atoms with no vacuum, and one fault in its 29 Å. The stacking defines the structure, so none was searched for. The atoms and the cell relaxed along the normal, keeping the threefold symmetry. The plane waves faded out smoothly about a cutoff of 450 eV, with Gaussian smearing of 0.2 eV, and energies are taken to zero width. It was relaxed on 23×23×2 k-points, and its energy is on 41×41×4. The DFT code's search for lower electronic states ran on each final structure, and included magnetic ones. PBEsol, RPBE and LDA repeated it as single points on r²SCAN's structures, at 360, 360 and 360 eV. The structures were scaled by 0.995 for PBEsol, 1.014 for RPBE and 0.988 for LDA, which brings the pure host to that functional's own volume. There is no spin–orbit coupling, and no vibration or temperature. Neighbours are listed out to 3.28 Å, or to 1.22 times the nearest one's distance if that is more.", "known_errors": "Against measured intrinsic faults in eight fcc metals, three of them from compilations, the median error was 7% (11 mJ/m²) in r²SCAN, 9% in PBEsol and 21% in RPBE. Other stackings weren't checked, nor any hcp metal but Co. Cells half as long again moved 14 faults' energies by 1.2 mJ/m² (0.5%) on average, and at most by 9 (2.5%). A metal's expansion is an estimate, corrected by the finer mesh's stress and a guessed stiffness, and can differ by 0.05 Å from its relaxed structure's.", "fault_energy_mJ_per_m2": {"r2SCAN": 236, "PBEsol": 215, "RPBE": 186, "LDA": 226}, "agreement": "The methods agree on the sign. They span 50, or 23% of their mean size.", "at_the_fault_r2SCAN": {"energy_for_each_cell_of_the_plane_meV": 92.3, "area_of_that_cell_ang2": 6.26, "on_the_coarser_mesh_mJ_per_m2": 227, "expansion_along_the_normal_ang": 0.0, "before_relaxing_mJ_per_m2": 239, "layers_by_cubic_or_hexagonal_stacking": "ccccchchccccc", "nearest_inequivalent_atoms": [{"element": "Rh", "height_ang": -4.4, "stacking": "cubic", "neighbours_ang": "3 Rh at 2.682, 6 Rh at 2.688, 3 Rh at 2.695", "bader_charge_e": 0.0}, {"element": "Rh", "height_ang": -2.19, "stacking": "hexagonal", "neighbours_ang": "9 Rh at 2.688, 3 Rh at 2.695", "bader_charge_e": -0.01}, {"element": "Rh", "height_ang": 0.0, "stacking": "cubic", "neighbours_ang": "12 Rh at 2.687", "bader_charge_e": 0.01}]}, "perfect_crystal_r2SCAN": {"space_group": "Fm-3m (225)", "unstrained_cell_to_which_the_indices_refer": {"a_ang": 3.801, "b_ang": 3.801, "c_ang": 3.801, "alpha": 90.0, "beta": 90.0, "gamma": 90.0}, "bulk_modulus_at_fixed_shape_and_sites_GPa": 281, "atoms": [{"element": "Rh", "neighbours_ang": "12 Rh at 2.688", "bader_charge_e": 0.0}]}, "structure_r2SCAN": {"space_group": "P-3m1 (164)", "cell_ang": [[2.688, 0.0, 0.0], [1.344, 2.328, 0.0], [0.0, 0.0, 28.534]], "atoms_ang": ["Rh 0.000 0.000 -0.002", "Rh 2.688 1.552 2.192", "Rh 1.344 0.776 4.388", "Rh 0.000 0.000 6.583", "Rh 2.688 1.552 8.771", "Rh 1.344 0.776 10.974", "Rh 2.688 1.552 13.168", "Rh 0.000 0.000 15.361", "Rh 2.688 1.552 17.564", "Rh 1.344 0.776 19.752", "Rh 0.000 0.000 21.948", "Rh 2.688 1.552 24.143", "Rh 1.344 0.776 26.337"]}, "run_times": ["r²SCAN relaxation of the perfect crystal, in the DFT code (1 atoms): 13 s on 8 vCPUs (AMD EPYC).", "r²SCAN relaxation of a fault, with single points of it and of the perfect crystal, in the DFT code (13 atoms): 398 s on 16 vCPUs (AMD EPYC).", "PBEsol search for the perfect crystal's volume, in the DFT code (1 atoms): 7 s on 8 vCPUs (AMD EPYC).", "PBEsol single points on r²SCAN's structures, in the DFT code (13 atoms): 105 s on 16 vCPUs (AMD EPYC).", "RPBE search for the perfect crystal's volume, in the DFT code (1 atoms): 8 s on 8 vCPUs (AMD EPYC).", "RPBE single points on r²SCAN's structures, in the DFT code (13 atoms): 164 s on 16 vCPUs (AMD EPYC).", "LDA search for the perfect crystal's volume, in the DFT code (1 atoms): 5 s on 8 vCPUs (AMD EPYC).", "LDA single points on r²SCAN's structures, in the DFT code (13 atoms): 113 s on 16 vCPUs (AMD EPYC)."]}